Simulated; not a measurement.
{"formula": "Ti6ZnSn", "space_group": "Pm-3", "property": "Bader charges", "method": {"name": "r²SCAN, with Bader's analysis of the density", "program": "our DFT code", "known_error": "In our tests on over 100 crystals, our DFT code's and VASP's mean charges of an element differed by 0.01 e in the median, and by about 0.3 e at most, in perchlorates, where our DFT code's match a calculation with all the electrons."}, "notes": ["A Bader charge is not an oxidation state: in a salt it's usually smaller, and in an alloy it also counts how the atoms share the space.", "Our own script averages the atoms' charges, and gives any maximum of the density on a bond between two like atoms of a non-metal or metalloid to those atoms.", "Electrons between the atoms, as in an electride, count as an atom's unless the density has a maximum there.", "The values leave out spin–orbit coupling."], "caution": "The crystal's structure or ground state is in some doubt; see the notes after the results.", "structure": {"cell": {"a": 5.149}, "sites": [["Ti", "6f", 0.244, 0, 0.5], ["Zn", "1a", 0, 0, 0], ["Sn", "1b", 0.5, 0.5, 0.5]], "relaxed_in": "r²SCAN", "starting_structure": "a calculated one from the Open Quantum Materials Database"}, "values": {"mean_charges_e": {"Ti": 0.58, "Zn": -1.63, "Sn": -1.83}, "mean_basin_volumes_Å3": {"Ti": 14.4, "Zn": 22.4, "Sn": 27.7}}, "ground_state": {"method": "r²SCAN", "program": "our DFT code", "energy_above_hull_meV_per_atom": 35, "magnetic_order": "antiferromagnetic"}, "notes_on_the_results": {"notes": ["The remaining notes are on the crystal's structure and ground state.", "DFT often gives a metal weak moments that the real one lacks, so this one's may not be real.", "In its magnetic order, a distortion strains the crystal by up to 0.3%, which is averaged out in the structure that is given."]}, "run_times": {"this_property": ["Our DFT code, r²SCAN single point with Bader charges (16 atoms, 432 k-points, spin-polarised): 71 s on 16 vCPUs (AMD EPYC)."]}}